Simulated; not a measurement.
{"formula": "Ba3HfNb4O15", "space_group": "P4bm", "property": "phonon spectrum", "method": {"name": "harmonic phonons by finite displacements in r²SCAN", "program": "Our DFT code for the forces and phonopy 4.13 for the interpolation, with our own scripts for the force constants and sums", "known_error": "In our tests of r²SCAN, 11 of 136 crystals with a measured structure had an imaginary mode, and in 7 crystals whose lowest mode was at 20i to 73i cm⁻¹, VASP's lay within 9 cm⁻¹ of it."}, "notes": ["The force constants are from frozen waves at 6 distinct wavevectors, on a superlattice that is at least 8 Å across.", "The LO–TO splitting is from Born charges and ε∞ found by perturbation theory in our DFT code with r²SCAN.", "The zone's boundary is listed only where a wave doubles the cell.", "The dispersion's lines are in the reciprocal axes of the conventional cell, and run from Γ up to the wave that doubles the primitive cell. A point with * is interpolated, which is least sure for the lowest branches, and can make a real mode imaginary. At ζ = 0 the longitudinal modes have their shift for that direction. On a superlattice under 10 Å across, a low mode with * can be off by half or more, as one was in our test of HfVGe. Only the lowest and the highest modes are listed, and … stands for the rest.", "A negative frequency is an imaginary one.", "The values leave out spin–orbit coupling.", "The remaining notes are on the crystal's structure and ground state.", "The gap in r²SCAN is typically 20 to 30% too narrow, by our tests."], "caution": "Some of these results are doubtful; see the notes after them.", "values": {"has_imaginary_modes": true, "most_imaginary_frequency_cm-1": -35, "most_imaginary_at": "Z", "highest_frequency_cm-1": 895, "optical_frequencies_at_gamma_cm-1": [16, 16, 25, 42, 54, 57, 57, 67, 67, 71, 74, 74, 77, 77, 83, 96, 96, 97, 97, 97, 114, 114, 114, 117, 118, 118, 123, 123, 130, 130, 134, 141, 144, 146, 146, 146, 152, 152, 168, 168, 178, 182, 182, 191, 196, 208, 208, 218, 221, 221, 225, 228, 228, 232, 232, 233, 235, 243, 245, 250, 250, 251, 251, 262, 268, 268, 274, 278, 278, 278, 278, 282, 282, 297, 298, 301, 302, 302, 302, 314, 314, 315, 315, 317, 319, 320, 333, 333, 335, 349, 359, 382, 382, 385, 385, 395, 395, 397, 402, 418, 465, 465, 471, 482, 491, 494, 505, 514, 516, 516, 533, 533, 536, 536, 570, 577, 577, 578, 584, 584, 589, 597, 599, 621, 637, 637, 751, 797, 797, 812, 812, 822, 828, 865, 881], "frequencies_at_zone_boundary_cm-1": {"Z": [-35, -35, -10, -10, 31, 34, 67, 67, 68, 69, 83, 86, 86, 89, 89, 90, 96, 96, 106, 110, 116, 117, 117, 117, 120, 120, 124, 124, 135, 137, 146, 146, 149, 149, 160, 163, 166, 168, 168, 171, 189, 192, 192, 197, 197, 197, 198, 204, 209, 215, 216, 216, 219, 233, 233, 239, 241, 241, 246, 249, 249, 258, 270, 272, 272, 273, 274, 274, 277, 277, 288, 296, 296, 299, 299, 302, 306, 330, 337, 341, 342, 342, 357, 357, 362, 365, 365, 369, 371, 376, 376, 395, 395, 401, 404, 405, 405, 410, 411, 411, 416, 416, 421, 422, 432, 433, 444, 451, 454, 484, 495, 496, 496, 514, 514, 550, 564, 569, 569, 577, 642, 642, 668, 668, 668, 668, 674, 674, 847, 854, 866, 866, 867, 872, 872, 880, 889, 895], "A": [-28, -28, 14, 14, 33, 33, 53, 53, 64, 64, 73, 73, 85, 85, 102, 102, 103, 103, 105, 105, 113, 113, 114, 114, 120, 120, 120, 120, 128, 128, 134, 134, 151, 151, 155, 155, 178, 178, 183, 183, 188, 188, 191, 191, 203, 203, 204, 204, 207, 207, 220, 220, 226, 226, 238, 238, 242, 242, 245, 245, 260, 260, 265, 265, 273, 273, 286, 286, 286, 286, 293, 293, 301, 301, 303, 303, 333, 333, 334, 334, 339, 339, 342, 342, 353, 353, 373, 373, 375, 375, 386, 386, 400, 400, 400, 400, 407, 407, 412, 412, 421, 421, 422, 422, 428, 428, 444, 444, 478, 478, 491, 491, 492, 492, 550, 550, 568, 568, 568, 568, 642, 642, 668, 668, 668, 668, 674, 674, 849, 849, 864, 864, 872, 872, 878, 878, 891, 891], "R": [-25, -25, -17, -17, 33, 33, 65, 65, 72, 72, 79, 79, 85, 85, 93, 93, 97, 97, 100, 100, 115, 115, 118, 118, 118, 118, 123, 123, 133, 133, 140, 140, 150, 150, 157, 157, 165, 165, 178, 178, 186, 186, 196, 196, 201, 201, 203, 203, 212, 212, 218, 218, 232, 232, 239, 239, 241, 241, 252, 252, 260, 260, 264, 264, 269, 269, 278, 278, 289, 289, 294, 294, 296, 296, 306, 306, 318, 318, 331, 331, 342, 342, 349, 349, 360, 360, 364, 364, 377, 377, 382, 382, 400, 400, 407, 407, 408, 408, 413, 413, 419, 419, 422, 422, 430, 430, 443, 443, 476, 476, 488, 488, 508, 508, 533, 533, 565, 565, 576, 576, 642, 642, 668, 668, 668, 668, 674, 674, 849, 849, 865, 865, 871, 871, 877, 877, 892, 892], "M": [-6, -6, 35, 35, 52, 52, 55, 55, 59, 59, 62, 62, 68, 68, 80, 80, 85, 85, 89, 89, 95, 95, 100, 100, 108, 108, 114, 114, 126, 126, 129, 129, 132, 132, 139, 139, 147, 147, 148, 148, 167, 167, 173, 173, 183, 183, 199, 199, 208, 208, 219, 219, 223, 223, 229, 229, 233, 233, 235, 235, 247, 247, 259, 259, 260, 260, 270, 270, 273, 273, 280, 280, 281, 281, 293, 293, 302, 302, 306, 306, 307, 307, 310, 310, 319, 319, 324, 324, 334, 334, 335, 335, 353, 353, 379, 379, 387, 387, 392, 392, 407, 407, 458, 458, 483, 483, 487, 487, 504, 504, 511, 511, 517, 517, 533, 533, 574, 574, 576, 576, 584, 584, 593, 593, 612, 612, 638, 638, 725, 725, 811, 811, 816, 816, 827, 827, 878, 878], "X": [18, 18, 41, 41, 44, 44, 51, 51, 63, 63, 67, 67, 73, 73, 79, 79, 84, 84, 90, 90, 96, 96, 98, 98, 109, 109, 118, 118, 122, 122, 126, 126, 134, 134, 141, 141, 144, 144, 146, 146, 167, 167, 172, 172, 179, 179, 208, 208, 211, 211, 223, 223, 224, 224, 231, 231, 235, 235, 239, 239, 249, 249, 250, 250, 263, 263, 270, 270, 273, 273, 275, 275, 279, 279, 295, 295, 299, 299, 302, 302, 306, 306, 312, 312, 315, 315, 324, 324, 326, 326, 349, 349, 362, 362, 373, 373, 389, 389, 393, 393, 408, 408, 452, 452, 478, 478, 487, 487, 502, 502, 510, 510, 531, 531, 533, 533, 572, 572, 580, 580, 582, 582, 594, 594, 610, 610, 637, 637, 734, 734, 805, 805, 820, 820, 826, 826, 876, 876]}, "dispersion_cm-1": {"(ζ, 0, 0)": {"ζ = 0": [0, 0, 0, 16, 25, 42, 44, 54, 57, 57, 67, 71, 74, 74, 75, 77, 79, 83, "…", 822, 828, 830, 865, 881], "ζ = 1/4*": [17, 22, 23, 28, 40, 44, 49, 52, 58, 59, 68, 70, 70, 71, 75, "…", 822, 824, 830, 869, 880], "ζ = 1/2": [18, 18, 41, 41, 44, 44, 51, 51, 63, 63, 67, 67, 73, 73, 79, 79, 84, 84, 90, 90, 96, 96, 98, 98, 109, 109, 118, 118, 122, 122, "…", 734, 734, 805, 805, 820, 820, 826, 826, 876, 876]}, "(ζ, ζ, 0)": {"ζ = 0": [0, 0, 0, 16, 25, 42, 44, 54, 57, 57, 67, 71, 74, 74, 75, 77, 79, 83, "…", 822, 828, 830, 865, 881], "ζ = 1/4*": [-2, 23, 31, 38, 40, 47, 52, 53, 55, 63, 64, 68, 68, 76, 78, "…", 822, 824, 827, 872, 879], "ζ = 3/8*": [-9, 14, 36, 38, 44, 51, 52, 59, 60, 60, 61, 64, 68, 76, 79, "…", 819, 826, 827, 876, 878], "ζ = 1/2": [-6, -6, 35, 35, 52, 52, 55, 55, 59, 59, 62, 62, 68, 68, 80, 80, 85, 85, 89, 89, 95, 95, 100, 100, 108, 108, 114, 114, 126, 126, "…", 725, 725, 811, 811, 816, 816, 827, 827, 878, 878]}, "(0, 0, ζ)": {"ζ = 0": [0, 0, 0, 16, 16, 25, 42, 54, 57, 57, 67, 67, 71, 74, 76, 77, 77, 83, 96, 97, 97, 97, "…", 817, 822, 828, 865, 881], "ζ = 1/4*": [11, 11, 30, 33, 47, 47, 62, 62, 62, 68, 71, 71, 88, 93, 93, 95, 99, 100, 100, 112, 112, 116, "…", 834, 834, 835, 846, 866, 876], "ζ = 1/2": [-35, -35, -10, -10, 31, 34, 67, 67, 68, 69, 83, 86, 86, 89, 89, 90, 96, 96, 106, 110, 116, "…", 867, 872, 872, 880, 889, 895]}}, "density_of_states": {"bin_width_cm-1": 50, "percent_of_modes": [4, 10, 11, 9, 11, 10, 8, 8, 6, 4, 3, 4, 3, 2, 0, 0, 4, 3], "percent_imaginary": 0.5}, "mean_frequency_cm-1": null, "zero_point_energy_meV_per_atom": null, "vibrational_entropy_J_per_K_mol_atoms": null, "isochoric_heat_capacity_J_per_K_mol_atoms": null}, "structure": {"cell": {"a": 12.655, "c": 4.063}, "sites": [["Ba", "2a", 0, 0, 0], ["Ba", "4c", 0.168, 0.668, -0.0065], ["Hf", "2b", 0.5, 0, 0.4795], ["Nb", "8d", 0.0757, 0.2137, 0.5189], ["O", "2b", 0.5, 0, 0.9784], ["O", "4c", 0.2818, 0.7818, 0.4785], ["O", "8d", 0.0099, 0.6637, 0.4767], ["O", "8d", 0.0672, 0.8621, 0.479], ["O", "8d", 0.0804, 0.2058, 0.9762]], "relaxed_in": "r²SCAN", "starting_structure": "a calculated one from the Materials Project"}, "ground_state": {"method": "r²SCAN", "program": "our DFT code", "energy_above_hull_meV_per_atom": 25, "magnetic_order": "none"}, "notes_on_the_results": {"notes": ["There are imaginary modes at 4 of the 6 wavevectors that were calculated. The lowest calculated mode is 35i cm⁻¹ at Z. It has 61% of its kinetic energy on O and 39% on Ba. O moves furthest. So the crystal would distort at 0 K, unless zero-point motion prevents it. Heat can make such a structure stable, which harmonic phonons can't show.", "The optical frequencies at Γ are without the shift of the longitudinal modes, which takes none above the highest.", "The sums over the modes don't count as values, since they need every mode to be real. With every imaginary mode, which is 0.5% of all, taken as a real one of the same size, the sums over the zone give a mean frequency of 323 cm⁻¹, a zero-point energy of 60.0 meV per atom, and at 298 K an entropy of 23.8 and a heat capacity of 19.8 J/(K·mol of atoms). The lowest gap in the spectrum runs from 674 to 725 cm⁻¹."]}, "run_times": {"this_property": ["Our DFT code, r²SCAN single point (46 atoms, 32 k-points): 42 s on 4 vCPUs (AMD EPYC).", "Our DFT code, r²SCAN single point, 165 runs: from 17 s (46 atoms, 32 k-points) to 2.0 min (92 atoms, 16 k-points) on 16 vCPUs, summing to 2.2 h.", "Our DFT code, r²SCAN DFPT permittivity and Born charges with their ground state (46 atoms, 32 k-points, further k-points of its own for the field's response): 60 s on 16 vCPUs (AMD EPYC).", "phonopy, phonon spectrum and thermal properties from given force constants (46 atoms): 7 s on 4 vCPUs (AMD EPYC).", "phonopy, phonon density of states from given force constants (46 atoms): 3 s on 4 vCPUs (AMD EPYC).", "phonopy, phonon dispersion from given force constants (46 atoms): 2 s on 4 vCPUs (AMD EPYC).", "Together these used 36 vCPU-hours."]}}